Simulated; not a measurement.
{"formula": "Hf3B4", "space_group": "Immm", "property": "electron–phonon coupling and superconductivity", "method": {"name": "Harmonic phonons and their coupling to the electrons by linear response in PBEsol, with spin–orbit coupling, and then the isotropic Eliashberg equations, with an assumed μ* of 0.13, the conventional value (arXiv:cond-mat/9604124), which we take at the phonons' root mean square energy", "program": "dft", "known_error": "In our tests on 11 heavy superconductors it gave 0.4 to 3.4 times the measured transition temperatures, and typically 0.8 times."}, "notes": ["The mesh of phonons stands for a supercell 14 Å wide. The electrons' smearing of 0.4 eV, with which the phonons were calculated, can hide a weak charge-density wave. For the sums over the Fermi surface, the phonons and their coupling were interpolated onto a much denser mesh.", "A transition temperature of zero means that none was found down to 0.1 K.", "It's in PBEsol since we don't run r²SCAN's linear response with spin–orbit coupling."], "caution": "Some of these results are doubtful; see the notes after them.", "values": {"electron_phonon_coupling_lambda": 0.26, "lambda_by_the_element_that_moves": {"Hf": 0.17, "B": 0.09}, "three_lowest_branches_share_of_lambda_percent": 31, "most_strongly_coupled_share_of_the_zone_that_gives_half_of_lambda_percent": 37, "superconducting_temperature_K": 0.0, "superconducting_temperature_at_other_mu_star_K": {"0.10": 0, "0.16": 0}, "superconducting_temperature_anisotropic_K": 0.0, "sommerfeld_coefficient_with_phonon_enhancement_mJ_per_K2_per_mol_of_formula_units": 7.1, "states_of_both_spins_at_fermi_level_per_eV_per_atom": 0.34, "plasma_energy_eV": 4.3, "root_mean_square_fermi_speed_1e6_m_per_s": 0.49, "coupling_weighted_logarithmic_mean_phonon_energy_meV": 28, "coupling_weighted_root_mean_square_phonon_energy_meV": 43, "lambda_times_mean_square_phonon_energy_meV2": 490, "phonon_energy_below_which_half_of_lambda_lies_meV": 20, "highest_phonon_energy_meV": 92}, "structure": {"cell": {"a": 3.18, "b": 3.493, "c": 14.617}, "sites": [["Hf", "2a", 0, 0, 0], ["Hf", "4j", 0.5, 0, 0.1834], ["B", "4i", 0, 0, 0.4373], ["B", "4j", 0.5, 0, 0.3721]], "relaxed_in": "r²SCAN", "starting_structure": "a calculated one, made by putting other elements into a structure from the Materials Project or the Crystallography Open Database and relaxing it with the learned potential PET-OMat"}, "ground_state": {"method": "r²SCAN", "program": "dft", "energy_above_hull_meV_per_atom": 9, "magnetic_order": "none"}, "notes_on_the_results": {"notes": ["The values aren't for the structure given, but for the one to which it relaxes again in PBEsol without spin–orbit coupling, where its volume is 1.7% smaller.", "With an eighth of the points on the mesh for the Fermi surface, λ comes out within 1%. The full mesh's density of states is within 3% of the converged one. The phonons' own mesh wasn't refined. The phonons were calculated directly at none of the wavevectors that would double the primitive cell, so an instability there could be missed."]}, "run_times": {"this_property": ["PBEsol single point, 2 runs (7 atoms): 4 s (147 k-points) and 9 s (1,296 k-points) on 4 vCPUs (AMD EPYC 9R45).", "PBEsol relaxation (7 atoms, 512 k-points, 6 steps): 17 s on 4 vCPUs (Intel Xeon 6975P-C).", "PBEsol+SOC DFPT electron–phonon coupling with its ground state, Boltzmann resistivity and Eliashberg equations (7 atoms, 200 k-points, 25-point q-mesh, 5,400-point fine k- and q-mesh): 2.9 h on 60 vCPUs (Intel Xeon).", "Together these used 174 vCPU-hours."]}}